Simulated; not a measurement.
{"formula": "Rb2K2HgSb2", "space_group": "R-3m", "property": "lattice thermal conductivity", "of": {"temperature_K": 600}, "method": {"name": "the phonons' Boltzmann equation with three-phonon, four-phonon and isotope scattering, and wave-like tunnelling between branches, on forces from r²SCAN+rVV10", "program": "The DFT code, phono3py 4.13 and FourPhonon 1.3, with our own scripts for the force constants", "known_error": "In our tests near 300 K, some in PBEsol, crystals that were too anharmonic for this method or had imaginary modes came out at 0.3 to 4 times the measured value."}, "notes": ["Rb and K are ordered here on sites with like surroundings, over which a real sample may mix them at random. The conductivity is the ordered model's. Scattering by disorder is left out, so the disordered alloy's may be several times lower, above all where it mixes unlike masses.", "Wavevectors q are in the reciprocal axes of the conventional cell.", "The values leave out spin–orbit coupling.", "The remaining notes are on the crystal's structure and ground state.", "Without spin–orbit coupling, a narrow gap in r²SCAN+rVV10 of a compound of Sb, Te, Hg or Tl can be too wide as well as too narrow."], "caution": "Some of these results are doubtful; see the notes after them.", "structure": {"cell": {"a": 6.111, "c": 29.489}, "sites": [["Rb", "6c", 0, 0, 0.3818], ["K", "6c", 0, 0, 0.208], ["Hg", "3a", 0, 0, 0], ["Sb", "6c", 0, 0, 0.0902]], "relaxed_in": "r²SCAN+rVV10", "starting_structure": "a calculated one from the Open Quantum Materials Database"}, "values": {"conductivity_W_per_m_K": null}, "ground_state": {"method": "r²SCAN+rVV10", "program": "dft", "energy_above_hull_meV_per_atom": 0, "magnetic_order": "none"}, "notes_on_the_results": {"notes": ["The conductivity isn't settled, since in displacements as large as thermal motion's at 600 K the cubic forces are 42.0% of the harmonic ones, and we trust force constants of the lattice at rest only up to 30%. The fitted force constants give no imaginary phonon.", "Its phonons' widths are on average 10.0% of their frequencies, where we trust this perturbation theory only up to 8%. Without four-phonon scattering, whose calculated rates are unsure once they are so high, the mean width would be 6.6%. The solution itself came to 0.41 W/(m K), as a mean over directions. That and the figures below may be far off, and count as no values. In our tests, crystals that were too anharmonic mostly came out at 0.4 to 0.9 times their measured conductivities, but CuI at 4 times. The force constants were fitted to the forces in 114 randomly displaced supercells, with Born charges found by perturbation theory with r²SCAN.", "By direction, the solution came to 0.41 W/(m K) in the plane of a and b, and 0.41 along c.", "The heat capacity is 0.91 MJ/(m³ K). In displacements as large as classical thermal motion's, the cubic forces are 42% of the harmonic ones. The strongest bonds set that figure, which says little of a loosely held atom. Over all the modes, most of which carry little heat, the phonons' widths are on average 10.0% of their frequencies, and would be 6.6% without four-phonon scattering. Four-phonon collisions make 24% of the scattering of those that carry the heat.", "Half of the heat is carried by phonons below 20 cm⁻¹, and nine tenths below 50, in a spectrum that reaches 201 and whose widest gap runs from 114 to 147. Half is carried by free paths of over 11 nm, in modes that hold 0.89% of the heat capacity. Half is carried by phonons that are faster than 1.3 km/s, and half by those that live longer than 7.3 ps. These medians follow whichever modes still carry the heat, so more scattering can raise them.", "By frequency, in steps of 10 cm⁻¹ from zero, the shares of the heat are 11, 40, 26, 10, 3, 3 and 2%, with 4% above 70. By branch, counted from the lowest at each wavevector, the first 6 carry 26, 29, 23, 5, 3 and 4%, and the other 15 together 10%.", "These are the 8 modes with the largest shares of the heat on this mesh of 1,521 wavevectors, each with its number of equivalent wavevectors, its frequency, speed and lifetime, and their joint share: branch 3 at q = (1/13, 0, 0), ×6, 12 cm⁻¹, 2.5 km/s, 27 ps, 5.3%; branch 3 at q = (0, 0, 1/3), ×2, 12 cm⁻¹, 3.0 km/s, 61 ps, 4.5%; branch 2 at q = (1/13, 0, 0), ×6, 7 cm⁻¹, 1.4 km/s, 67 ps, 4.1%; branch 2 at q = (1/13, 1/13, 1/3), ×12, 13 cm⁻¹, 2.0 km/s, 16 ps, 2.5%; branch 3 at q = (0, 1/13, 1/3), ×6, 15 cm⁻¹, 2.3 km/s, 19 ps, 2.5%; branch 2 at q = (1/13, 0, 1/3), ×6, 11 cm⁻¹, 1.7 km/s, 32 ps, 2.3%; branch 2 at q = (0, 1/13, 1/3), ×6, 11 cm⁻¹, 1.7 km/s, 30 ps, 2.2%; branch 3 at q = (1/13, 0, 1/3), ×6, 14 cm⁻¹, 2.3 km/s, 16 ps, 2.1%. The modes nearest Γ also stand for the longer waves that the mesh misses, so their shares, and those of the lowest frequencies, depend on the mesh. The four-phonon rates are sampled at random, so the lifetime and share of a mode that is scattered mostly that way can be far off.", "It would be 27% higher without four-phonon scattering, the same with one isotope of each element, and 1% lower by relaxation times, which treat every collision as resisting the flow. Tunnelling between modes gives 20% of it, or 0.08 W/(m K), which is left out of the shares of the heat above. Our own correction for the longest sound waves, which phono3py's mesh samples poorly, gives 10% of the conductivity. In grains of 100 nm, whose walls scatter every phonon, it is 0.34 W/(m K), or 83% as much. That includes 0.08 W/(m K) of tunnelling, which was calculated again with the walls' scattering added to the modes' widths. Of the heat in those grains, tunnelling aside, half is carried below 22 cm⁻¹ and nine tenths below 55, and the lowest three branches carry 73%. With tunnelling, the conductivity within such a grain is 0.35 W/(m K) along a, 0.35 along b and 0.33 along c. Tunnelling isn't calculated again for the mean values without four-phonon scattering and with one isotope of each element, but is held at 0.08 W/(m K).", "By the fitted force constants, the lowest optical mode at Γ is 24 cm⁻¹, moving the atoms mostly perpendicular to c, with 65% of its kinetic energy on Sb, 24% on Rb and 12% on K; and the lowest mode of the waves that double the cell, at q = (0, 0, 3/2), is 16 cm⁻¹, moving the atoms mostly perpendicular to c, with 60% of its kinetic energy on Sb, 22% on Rb and 18% on K. Under 40 cm⁻¹ the fit can be off by tens of cm⁻¹, and can hide a weak instability. A mode can be low because its atoms are heavy, so these shares needn't show which atom is held most loosely.", "At 600 K its phonons are strongly damped. Heat then also shifts their frequencies, which is left out, and can change the value by a third or more.", "A separate calculation of its harmonic spectrum, by frozen waves, found no imaginary mode at its own wavevectors."]}, "run_times": {"this_property": ["Drawing of randomly displaced supercells: 1 s on 4 vCPUs (AMD EPYC).", "r²SCAN+rVV10 single point, 96 runs: from 7 s (28 atoms, 2×2×2 k-mesh) to 41 s (35 atoms, 2×2×2 k-mesh) on 16 vCPUs, summing to 28 min.", "r²SCAN+rVV10 single point, 22 runs (21 atoms): from 19 s (6 k-points) to 38 s (2×2×2 k-mesh) on 4 vCPUs (Intel Xeon), summing to 9.8 min.", "r²SCAN DFPT permittivity and Born charges with their ground state (7 atoms, 108 k-points, further k-points of its own for the field's response): 51 s on 16 vCPUs (Intel Xeon).", "phono3py and FourPhonon, phonon Boltzmann transport with three-phonon scattering and randomly sampled four-phonon processes, after a fit of force constants to given forces (7 atoms, 1,521 three-phonon q-points): 3.6 min on 16 vCPUs (AMD EPYC).", "Together these used 9.4 vCPU-hours."]}}